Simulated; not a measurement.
{"formula": "Na2PaPuSe4", "space_group": "P2/m", "property": "relaxed structure and formation energy", "method": {"name": "r²SCAN+rVV10", "program": "dft", "known_error": "On compounds of Pa to Cm in our tests, with or without rVV10, it missed over 50 measured formation enthalpies by 0.07 to 0.08 eV per atom and 147 volumes by 2.2% on average."}, "notes": ["A learned potential took the relaxation's first steps, and DFT finished it. No distortion of lower symmetry was looked for, except any that an order of spins or orbitals brings, so the crystal may be unstable against one.", "The values with spin–orbit coupling rest on a further run, with no atom moved and the spins started along c. All the others leave it out. With Pa to Cm we haven't tested the coupling's effect on the formation energy against measurement, and it can differ much between functionals and between programs.", "The hull is built from a list of measured and predicted phases of these elements, in the same method. Most of those were relaxed by a learned potential and then loosely by DFT, which in a few left the potential's cell as it was.", "In our tests the cohesive energies of Th to Cm missed by up to 1 eV per atom.", "The density takes Pu's mass number as 244.", "The states at the Fermi level are averaged over about 0.1 eV.", "A label such as Na1 counts that element's sites, in the structure's order.", "The formation energy is relative to bcc Na, tetragonal Pa, distorted δ-Pu (not its usual form, antiferromagnetic in r²SCAN+rVV10, unlike the real metal) and trigonal Se.", "Our list of phases has no other structure of this formula, so none was compared.", "Few compounds of Pa have been made, so a missing competing phase is likelier than usual.", "A partly filled 5f shell has several states in r²SCAN, and a calculation can end in one that is up to 0.1 eV per atom above the lowest, with another gap and another ranking of the magnetic orders.", "The moments on protactinium and plutonium are the spins alone, without the orbital moment, which opposes the spin and is usually as large or larger. The real moments on protactinium and plutonium, and their order, may be quite different, or they may vanish. With five 5f electrons plutonium's real moment is about 1 μB at most, and with six it is zero, so a larger spin here doesn't mean a larger real moment.", "Protactinium and plutonium have no stable isotopes, so this crystal is radioactive.", "r²SCAN puts the filled 5f levels of protactinium and plutonium too high and the empty ones too low, which can close a gap, and then makes its magnetic order unreliable.", "r²SCAN+rVV10 can give a metal moments that are too large, or that the real one lacks, and can choose the wrong order."], "caution": "Some of these results are doubtful; see the notes after them.", "structure": {"cell": {"a": 7.23, "b": 4.156, "c": 7.342, "beta": 108.96}, "sites": [["Na", "1a", 0, 0, 0], ["Na", "1e", 0.5, 0.5, 0], ["Pa", "1f", 0, 0.5, 0.5], ["Pu", "1g", 0.5, 0, 0.5], ["Se", "2m", 0.2414, 0, 0.7396], ["Se", "2n", 0.2467, 0.5, 0.2593]], "relaxed_in": "r²SCAN+rVV10", "before_relaxation": {"source": "a calculated one from the Alexandria database", "space_group": "P2/m", "cell": {"a": 7.245, "b": 4.159, "c": 7.428, "beta": 108.65}, "sites": [["Na", "1a", 0, 0, 0], ["Na", "1e", 0.5, 0.5, 0], ["Pa", "1f", 0, 0.5, 0.5], ["Pu", "1g", 0.5, 0, 0.5], ["Se", "2m", 0.2397, 0, 0.7347], ["Se", "2n", 0.2482, 0.5, 0.2666]]}}, "values": {"formation_energy_eV_per_atom": -1.64, "energy_above_hull_meV_per_atom": 24, "cohesive_energy_eV_per_atom": 4.59, "band_gap_eV": 0.0, "states_at_fermi_level_per_eV_per_atom": 0.41, "unenhanced_sommerfeld_coefficient_mJ_per_K2_per_mol_of_atoms": 0.96, "density_g_per_cm3": 6.66, "volume_Å3_per_atom": 26.08, "magnetic_order": "ferromagnetic", "kind_of_order_is_decided_in_this_method": false, "net_moment_μB_per_formula_unit": 7.0, "formation_energy_with_spin_orbit_eV_per_atom": -1.625, "band_gap_with_spin_orbit_eV": 0.0, "states_at_fermi_level_with_spin_orbit_per_eV_per_atom": 0.4, "dimensions_of_bonding": 3, "is_polar": false, "nearest_neighbours_Å": {"Pa–Se": 2.89, "Pu–Se": 2.95, "Na–Se": 2.98}, "neighbours": {"Na1": "6 Se (2 at 2.98 and 4 at 2.99 Å) [NaSe₆ octahedron, angles 87 to 93°]", "Na2": "6 Se (4 at 3.02 and 2 at 3.04 Å) [NaSe₆ octahedron, angles 87 to 93°]", "Pa": "6 Se (2 at 2.89 and 4 at 2.91 Å) [PaSe₆ octahedron]", "Pu": "6 Se at 2.95 Å [PuSe₆ octahedron]", "Se1": "2 Pa at 2.91 Å, 1 Pu at 2.95 Å and 3 Na (1 at 2.98 and 2 at 3.02 Å)", "Se2": "1 Pa at 2.89 Å, 2 Pu at 2.95 Å and 3 Na (2 at 2.99 and 1 at 3.04 Å)"}, "lowest_mixture_of_other_formulas": [{"formula": "Na2PaSe3", "space_group": "C2/m", "share_of_atoms": 0.75, "formation_energy_eV_per_atom": -1.581, "structure_is_from": "OQMD"}, {"formula": "PuSe", "space_group": "R-3m", "share_of_atoms": 0.25, "formation_energy_eV_per_atom": -1.914, "structure_is_from": "the Materials Project"}], "energy_above_that_mixture_meV_per_atom": 24}, "notes_on_the_results": {"notes": ["Through its 6 Se, Na1 shares edges with 6 Na, 4 Pa and 2 Pu, and corners with 6 Pu. Through its 6 Se, Na2 shares edges with 6 Na, 2 Pa and 4 Pu, and corners with 6 Pa. Through its 6 Se, Pa shares edges with 6 Na, 2 Pa and 4 Pu, and corners with 6 Na. Through its 6 Se, Pu shares edges with 6 Na, 4 Pa and 2 Pu, and corners with 6 Na.", "The magnetic order is undecided, since the lowest states are too close to rank with confidence."]}, "run_times": {"relaxation_and_ground_state": ["The learned potential PET-OMat, first guess at the structure, which DFT may not use (8 atoms): 13 s on 4 vCPUs (AMD EPYC).", "r²SCAN+rVV10 single point (8 atoms, 50 k-points, spin-polarised): 2.3 min on 4 vCPUs (Intel Xeon).", "r²SCAN+rVV10 single point, 19 runs (spin-polarised): from 28 s (16 atoms, 100 k-points, light settings) to 10 min (32 atoms, 126 k-points) on 16 vCPUs, summing to 48 min.", "r²SCAN+rVV10 relaxation (8 atoms, 200 k-points, spin-polarised, 6 steps): 4.8 min on 16 vCPUs (Intel Xeon).", "r²SCAN+rVV10 single point with band energies, 2 runs (8 atoms, 504 k-points, spin-polarised): 1.8 min (bands at 5 k-points) and 3.8 min (bands at 299 k-points) on 16 vCPUs (Intel Xeon).", "r²SCAN+rVV10 single point with density of states (8 atoms, 96 k-points, 768-point k-mesh for the density of states, spin-polarised): 60 s on 16 vCPUs (Intel Xeon).", "r²SCAN+rVV10+SOC single point with density of states (8 atoms, 96 k-points, 768-point k-mesh for the density of states): 3.5 min on 16 vCPUs (AMD EPYC).", "Together these used 17 vCPU-hours."]}}